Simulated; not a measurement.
{"formula": "Sr2ZnTiS5", "space_group": "Cmc2_1", "property": "band gap", "method": {"name": "HSE06, without phonons or spin–orbit coupling, but for the values that name the coupling", "program": "dft", "known_error": "In our tests on 150 semiconductors to which it gave 1 to 4 eV, HSE06 missed the measured gap by 0.3 eV on average, and was up to about 1 eV too narrow in ionic ones."}, "notes": ["Coordinates of k are in the reciprocal axes of the conventional cell."], "values": {"band_gap_eV": 1.28, "gap_type": "direct", "valence_top_at": "Γ", "conduction_bottom_at": "Γ", "least_direct_gap_eV": 1.28, "band_gap_with_spin_orbit_eV": 1.27}, "structure": {"cell": {"a": 3.819, "b": 17.134, "c": 12.116}, "sites": [["Sr", "4a", 0, 0.1098, 0], ["Sr", "4a", 0, 0.1277, 0.38], ["Zn", "4a", 0, 0.4404, 0.2387], ["Ti", "4a", 0, 0.2139, 0.6689], ["S", "4a", 0, 0.0677, 0.6341], ["S", "4a", 0, 0.2829, 0.0357], ["S", "4a", 0, 0.3015, 0.3066], ["S", "4a", 0, 0.3501, 0.6837], ["S", "4a", 0, 0.4998, 0.4037]], "relaxed_in": "r²SCAN", "starting_structure": "a calculated one from the Alexandria database"}, "ground_state": {"method": "r²SCAN", "program": "dft", "energy_above_hull_meV_per_atom": 50, "band_gap_eV": 0.66, "magnetic_order": "none"}, "notes_on_the_results": {"notes": ["The conduction bands are as low at the zone-boundary point k = (0, 1, 0), to within 0.01 eV.", "The gap with spin–orbit coupling is HSE06's, less the 0.01 eV that the coupling takes from the gap in r²SCAN on this structure."]}, "run_times": {"this_property": ["HSE06 single point with band energies (18 atoms, 81 k-points, bands at 3 k-points): 43 s on 32 vCPUs (AMD EPYC).", "r²SCAN+SOC single point with band energies (18 atoms, 81 k-points, with a search for the band edges over many further k-points): 2.0 min on 16 vCPUs (AMD EPYC).", "Together these used 55 vCPU-minutes.", "Of these, the runs added for a study of the band edges with spin–orbit coupling (methods run: r²SCAN+SOC) used 32 vCPU-minutes.", "A calculation may also rest on runs that weren't added for it."]}}